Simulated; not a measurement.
{"formula": "NH4(HF)7F", "space_group": "P2_1/c", "property": "Bader charges", "method": {"name": "r²SCAN+rVV10, with Bader's analysis of the density", "program": "our DFT code", "known_error": "In our tests on over 100 crystals, our DFT code's and VASP's mean charges of an element differed by 0.01 e in the median, and by about 0.3 e at most, in perchlorates, where our DFT code's match a calculation with all the electrons."}, "notes": ["Sites are numbered by element in the order of the structure's list, and are given only where an element's atoms differ by 0.05 e or more.", "A Bader charge is not an oxidation state: in a salt it's usually smaller, and in an alloy it also counts how the atoms share the space.", "Our own script averages the atoms' charges, and gives any maximum of the density on a bond between two like atoms of a non-metal or metalloid to those atoms.", "The remaining notes are on the crystal's structure and ground state.", "In a crystal of molecules, the gap in r²SCAN+rVV10 was typically 35 to 45% narrower than by G₀W₀ in our tests."], "structure": {"cell": {"a": 6.743, "b": 7.462, "c": 13.818, "beta": 105.85}, "sites": [["N", "4e", 0.0903, 0.1107, 0.1648], ["H", "4e", 0.0193, 0.6634, 0.3047], ["H", "4e", 0.0446, 0.1736, 0.438], ["H", "4e", 0.0606, 0.522, 0.6495], ["H", "4e", 0.0895, 0.1759, 0.0996], ["H", "4e", 0.2041, 0.5789, 0.9346], ["H", "4e", 0.2321, 0.1243, 0.2148], ["H", "4e", 0.3149, 0.706, 0.2366], ["H", "4e", 0.3744, 0.0852, 0.8465], ["H", "4e", 0.3822, 0.6572, 0.5399], ["H", "4e", 0.4318, 0.0008, 0.6614], ["H", "4e", 0.4859, 0.1716, 0.5652], ["F", "4e", 0.0025, 0.2129, 0.9589], ["F", "4e", 0.0843, 0.5057, 0.8985], ["F", "4e", 0.2185, 0.7213, 0.7588], ["F", "4e", 0.2379, 0.1051, 0.8046], ["F", "4e", 0.3716, 0.6884, 0.9789], ["F", "4e", 0.3725, 0.1483, 0.6013], ["F", "4e", 0.4082, 0.5519, 0.5843], ["F", "4e", 0.4806, 0.6069, 0.2037]], "relaxed_in": "r²SCAN+rVV10", "starting_structure": "a calculated one from the Materials Project"}, "values": {"mean_charges_e": {"N": -1.14, "H": 0.67, "F": -0.77}, "charges_of_unlike_sites_e": {"H1": 0.52, "H2": 0.76, "H3": 0.51, "H4": 0.51, "H5": 0.75, "H6": 0.51, "H7": 0.75, "H8": 0.75, "H9": 0.75, "H10": 0.76, "H11": 0.75}, "mean_basin_volumes_Å3": {"N": 14.3, "H": 1.5, "F": 16.9}}, "ground_state": {"method": "r²SCAN+rVV10", "program": "our DFT code", "energy_above_hull_meV_per_atom": 1, "magnetic_order": "none"}, "run_times": {"this_property": ["Our DFT code, r²SCAN+rVV10 single point with Bader charges (80 atoms, 75 k-points): 43 s on 16 vCPUs (Intel Xeon)."]}}